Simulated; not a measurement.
{"subject": "A step of wet etching: the Si–H bond of Si(SiH₃)₂F–H, attacked in water by peracetic acid with HF, as an oxidant, with 3 further water molecules", "context": "The cluster is a free molecule that stands for one site of silicon, with no lattice to hold it. The etchant is met in mixtures of HF, H₂O₂ and acetic acid. Clusters and etchants are crossed systematically, so this needn't be a workable etch, and one step's rate isn't a film's etch rate.", "cluster_smiles": "F[Si:1]([SiH3])([SiH3])[H:2]", "etchant_smiles": "[OH:3][O:4]C(C)=O.F", "numbered_atoms": "1 is the centre, 2 leaves it, and 3 or an atom like it attacks, and parts from 4. Protons on N, O, S and halogens are free to move, so the names are of the starting forms.", "total_charge": 0, "method": {"search": "A learned potential (OrbMol-v2), with a correction for the solvent that we fitted to DFT, searched at random for the complexes, intermediates and saddles, with protons passing directly or by way of the other molecules. It kept only paths on which the named etchant breaks the named bond, though a water may bind the centre too, and which leave the cluster's other bonds whole. So an attack by another of the molecules, on another bond or on a capping group may be faster. Most of that search ran on a quicker network that we taught to copy the potential, which then refined the lowest. All structures are closed shells, so no path by way of radicals, or of the solid's own electrons and holes, was searched.", "structures_and_vibrations": "B3LYP-D4 in PySCF, in a C-PCM continuum of water with SMD's radii (but at least 2 Å for metals), then converged the lowest candidates, followed each saddle downhill to both its ends by relaxations in short steps, and gave the vibrations, by differences of its forces. Its basis is def2-SVP on H to F, and def2-TZVP on heavier atoms without the main groups' f functions, with diffuse functions on N, chalcogens and halogens. Every structure, vibration and energy here is from DFT or beyond. ", "energies": "Final energies are single points by PySCF, in the def2-TZVPD basis with density fitting, in SMD's continuum of water at 25 °C, with SMD18's radii for Br and I and at least 2 Å for each metal. Elements past Kr have def2's scalar-relativistic core potentials, and there is no other relativity, no spin–orbit coupling and no counterpoise correction. The second continuum is C-PCM, with 1.2 times the van der Waals radii (1.32 Å for H, and at least 2.4 Å for metals) and no surface tensions. The values in a vacuum are on the same structures. There most ions with two or more negative charges don't bind their last electrons, which only the basis holds in. CCSD(T) is a composite estimate of its basis limit in a vacuum, with ωB97M-V's solvation energy added: Hartree–Fock in quadruple zeta, MP2's correlation extrapolated from triple and quadruple zeta (both by PySCF), and Psi4's DLPNO-CCSD(T) less its local MP2 in triple zeta, with its normal cut-offs, but for a tight one on pairs and looser ones on triples. The bases are jun-cc-pV(n+d)Z for H, B to F and Al to Cl, cc-pwCVnZ for the d block, and aug-cc-pwCVnZ less its highest diffuse shell for the heavier p block, with core potentials from Cu on. The d block's outer cores and the heavier p block's d shells are correlated, and other cores are frozen. On 14 small reactions of ours, the local approximation was 0.014 eV (0.6% of their mean size) from canonical CCSD(T) on average, and at most 0.04 eV (3%), and bound every complex a little too weakly.", "charges_and_bond_orders": "Charges, Wiberg's bond orders (both in intrinsic atomic orbitals) and frontier levels are ωB97M-V's in SMD. Atoms are numbered by their lines in that point's own structure, and angles are in degrees.", "free_energies": "A free energy adds to each method's energy the zero-point and thermal terms of a rigid rotor and harmonic oscillator, with Grimme's free-rotor entropy for soft modes, at 1 mol/L. Each state is the lowest arrangement that was found for it, with no symmetry number or entropy of conformers, so values are for one bond. Changes of conformer and of hydrogen bonds, the moves of protons away from an intermediate's centre or within the reactants' and products' complexes, and a metal's uptake of water are all taken to be fast.", "barriers_and_rates": "The barrier is the largest rise in free energy along the path, from the separate reactants, their complex, or any intermediate that is reached before that rise's top. B3LYP-D4, with estimated thermal terms, judges which minima off the path are so reached. But where such a minimum seemed deep enough to raise the barrier, and its way in lay within about 30 kJ/mol of that top, ωB97M-V at 25 °C settles it for all methods. Every method's barrier is along the path that is lowest by ωB97M-V, which needn't be its own lowest. Rates are Eyring's, with no tunnelling or recrossing. The continuum is that of pure water at 25 °C at every temperature, which is a rough stand-in for a hot or concentrated bath, and its own entropy is counted in the energy. Bringing molecules together costs a gas's entropy here, so a barrier from the separate reactants probably grows too fast with temperature, by roughly 15 kJ/mol in 100 K, and these rates give no reliable activation energy."}, "known_errors": "These calculations missed their check against measurements, in every method. On 31 measured rates of molecules in water, ωB97M-V's barriers are 13 kJ/mol (17%) off on average, which is over a hundredfold in rate. It orders 49 of 53 clearly different pairs of molecules' rates rightly, but its differences are about as far off as the measured ones are large. Against 19 etch rates of Si, Ge and their compounds, each taken as one site's barrier, it's 27 kJ/mol (30%) off, and orders only 16 of 21 clear pairs rightly, so it doesn't predict selectivities. Its 22 activation energies are 30 kJ/mol (51%) too low on average. No molecule tested an oxidation, fluoride's attack on Si, or any bond of Si or Ge but Si–O, and nothing tested HfO₂, ZrO₂, a low-k film or any III–V compound but AlN. For Si–Si and Si–H bonds, ωB97M-V's barriers are 4 kJ/mol (5%) off on average against five etch rates of silicon, in baths with no oxidant. In our oxidations by peroxides, ωB97M-V is on average 14 kJ/mol (about 12% of the barrier) above CCSD(T) at 100 highest saddles whose O–O is over 1.7 Å, by up to 49, but on average level with it at 292 shorter ones. So a barrier with a long O–O is probably too high, and its choice between two mechanisms with unlike O–O lengths is unreliable. The products' complex is the lowest oxidised form that was found, which may lie further steps beyond the last saddle. In our own tests, three new searches in place of the one, with an earlier and less thorough way of following them up, moved 102 barriers by 4 kJ/mol (6%) on average, 13 of them by over 10, and by at most 26. Converging and vibrating the structures again in a triple-zeta basis on every atom moved 21 smaller cases' barriers by 1.2 kJ/mol (1.4%) on average, and by at most 4. The forces leave out the grid's response. Adding it, on a finer grid, moved 34 structures' free energies by 0.3 kJ/mol on average (0.4% of a typical barrier), and by at most 3.", "separate_reactants": {"about": "The zero of every level is the cluster alone at 1 mol/L, and the etchant together with its waters at 1 mol/L, each in the continuum. That leaves out the coming together of C₂H₄O₃ and HF from a dilute bath, whose free energy is +7 kJ/mol by ωB97M-V at 1 mol/L, from three waters round each.", "cluster": {"centre": "Si2", "centre's_charge": 0.74, "centre's_neighbours": [{"atoms": "Si2–H5", "group": "H, which leaves", "length_ang": 1.486, "bond_order": 0.92, "charge": -0.14}, {"atoms": "Si2–F1", "group": "F", "length_ang": 1.648, "bond_order": 0.59, "charge": -0.6, "hydrogen_bonds_accepted": 0, "angle_from_the_leaving_atom": 106}, {"atoms": "Si2–Si3", "group": "SiH₃", "length_ang": 2.352, "bond_order": 0.97, "charge": 0.37, "angle_from_the_leaving_atom": 111}, {"atoms": "Si2–Si4", "group": "SiH₃", "length_ang": 2.352, "bond_order": 0.97, "charge": 0.37, "angle_from_the_leaving_atom": 110}], "highest_filled_eV": -9.706, "lowest_empty_eV": 0.716}, "etchant_with_its_waters": {"molecules": "C₂H₄O₃ + HF + 3 H₂O", "highest_filled_eV": -11.069}}, "mechanism": "oxidation in several steps", "lowest_path_found": [{"point": "the reactants' complex", "molecules": "C₂H₄O₃ + Si₃H₇F + HF + 3 H₂O", "free_energy_at_25_C_kJ_per_mol": {"ωB97M-V": 20.6, "PBE0-D3(BJ)": 22.2, "r²SCAN-D4": 22.5, "LC-ωPBE-D3(BJ)": 19.2, "ωB97M-V in C-PCM": 23.9}, "energy_without_thermal_terms_by_ωB97M-V_kJ_per_mol": -31.1, "centre": "Si2", "centre's_charge": 0.72, "centre's_neighbours": [{"atoms": "Si2–H5", "group": "H, which leaves", "length_ang": 1.484, "bond_order": 0.92, "charge": -0.15}, {"atoms": "Si2–F1", "group": "F", "length_ang": 1.663, "bond_order": 0.56, "charge": -0.61, "hydrogen_bonds_accepted": 0, "angle_from_the_leaving_atom": 103}, {"atoms": "Si2–Si3", "group": "SiH₃", "length_ang": 2.355, "bond_order": 0.97, "charge": 0.37, "angle_from_the_leaving_atom": 113}, {"atoms": "Si2–Si4", "group": "SiH₃", "length_ang": 2.352, "bond_order": 0.97, "charge": 0.37, "angle_from_the_leaving_atom": 113}]}, {"point": "saddle 1", "what": "Between the two ends of its descents, Si2–O6 forms and H30 moves from O6 to O12.", "unstable_mode_per_cm": "222i", "that_mode_mostly_changes": ["O6–H30", "O12–H30"], "free_energy_at_25_C_kJ_per_mol": {"ωB97M-V": 32.9, "PBE0-D3(BJ)": 31.9, "r²SCAN-D4": 27.6, "LC-ωPBE-D3(BJ)": 29.9, "ωB97M-V in C-PCM": 42.2}, "energy_without_thermal_terms_by_ωB97M-V_kJ_per_mol": -16.1, "note": "By ωB97M-V, with the thermal terms, it lies under a neighbouring minimum, and so is no barrier from that side.", "centre": "Si2", "centre's_charge": 0.73, "centre's_neighbours": [{"atoms": "Si2–H5", "group": "H, which leaves", "length_ang": 1.485, "bond_order": 0.9, "charge": -0.16}, {"atoms": "Si2–F1", "group": "F", "length_ang": 1.709, "bond_order": 0.48, "charge": -0.65, "hydrogen_bonds_accepted": 0, "angle_from_the_leaving_atom": 97}, {"atoms": "Si2–Si3", "group": "SiH₃", "length_ang": 2.354, "bond_order": 0.96, "charge": 0.36, "angle_from_the_leaving_atom": 117}, {"atoms": "Si2–Si4", "group": "SiH₃", "length_ang": 2.347, "bond_order": 0.97, "charge": 0.36, "angle_from_the_leaving_atom": 116}, {"atoms": "Si2–O6", "group": "O(O)", "length_ang": 2.172, "bond_order": 0.25, "charge": -0.45, "hydrogen_bonds_accepted": 1, "angle_from_the_leaving_atom": 76}], "other_changing_bonds": [{"atoms": "O6–H30", "length_ang": 1.286, "bond_order": 0.35}, {"atoms": "O12–H30", "length_ang": 1.141, "bond_order": 0.49}], "other_imaginary_modes_counted_as_real_per_cm": ["33i", "23i"]}, {"point": "intermediate 1", "what": "an adduct", "molecules": "Si₃C₂H₁₀O₃F⁻ + HF + H₃O⁺ + 2 H₂O", "free_energy_at_25_C_kJ_per_mol": {"ωB97M-V": 36.9, "PBE0-D3(BJ)": 35.3, "r²SCAN-D4": 30.9, "LC-ωPBE-D3(BJ)": 33.4, "ωB97M-V in C-PCM": 45.7}, "energy_without_thermal_terms_by_ωB97M-V_kJ_per_mol": -14.8, "centre": "Si2", "centre's_charge": 0.74, "centre's_neighbours": [{"atoms": "Si2–H5", "group": "H, which leaves", "length_ang": 1.488, "bond_order": 0.89, "charge": -0.17}, {"atoms": "Si2–F1", "group": "F", "length_ang": 1.744, "bond_order": 0.44, "charge": -0.67, "hydrogen_bonds_accepted": 0, "angle_from_the_leaving_atom": 94}, {"atoms": "Si2–Si3", "group": "SiH₃", "length_ang": 2.357, "bond_order": 0.96, "charge": 0.34, "angle_from_the_leaving_atom": 119}, {"atoms": "Si2–Si4", "group": "SiH₃", "length_ang": 2.353, "bond_order": 0.96, "charge": 0.35, "angle_from_the_leaving_atom": 120}, {"atoms": "Si2–O6", "group": "O(O)", "length_ang": 2.002, "bond_order": 0.35, "charge": -0.48, "hydrogen_bonds_accepted": 1, "angle_from_the_leaving_atom": 79}]}, {"point": "saddle 2", "what": "Between the two ends of its descents, H5–O6 forms, Si2–H5 breaks, O6–O7 breaks, H21 moves from O14 to O10 and H29 moves from O13 to O14.", "unstable_mode_per_cm": "553i", "that_mode_mostly_changes": ["H5–O6", "O6–O7"], "free_energy_at_25_C_kJ_per_mol": {"ωB97M-V": 99.1, "PBE0-D3(BJ)": 79.2, "r²SCAN-D4": 45.9, "LC-ωPBE-D3(BJ)": 113.3, "ωB97M-V in C-PCM": 107.9}, "energy_without_thermal_terms_by_ωB97M-V_kJ_per_mol": 43.3, "centre": "Si2", "centre's_charge": 0.84, "centre's_neighbours": [{"atoms": "Si2–H5", "group": "H, which leaves", "length_ang": 1.591, "bond_order": 0.59, "charge": -0.17}, {"atoms": "Si2–F1", "group": "F", "length_ang": 1.736, "bond_order": 0.44, "charge": -0.6, "hydrogen_bonds_accepted": 1, "angle_from_the_leaving_atom": 160}, {"atoms": "Si2–Si3", "group": "SiH₃", "length_ang": 2.35, "bond_order": 0.94, "charge": 0.35, "angle_from_the_leaving_atom": 94}, {"atoms": "Si2–Si4", "group": "SiH₃", "length_ang": 2.354, "bond_order": 0.94, "charge": 0.33, "angle_from_the_leaving_atom": 93}, {"atoms": "Si2–O6", "group": "O(O)", "length_ang": 1.735, "bond_order": 0.62, "charge": -0.51, "hydrogen_bonds_accepted": 1, "angle_from_the_leaving_atom": 65}], "other_changing_bonds": [{"atoms": "H5–O6", "length_ang": 1.801, "bond_order": 0.17}, {"atoms": "O6–O7", "length_ang": 1.654, "bond_order": 0.71}, {"atoms": "O13–H29", "length_ang": 1.065, "bond_order": 0.58}, {"atoms": "O14–H29", "length_ang": 1.429, "bond_order": 0.25}]}, {"point": "the products' complex", "molecules": "Si₃H₇OF + C₂H₄O₂ + HF + 3 H₂O", "free_energy_at_25_C_kJ_per_mol": {"ωB97M-V": -426.1, "PBE0-D3(BJ)": -425.1, "r²SCAN-D4": -420.4, "LC-ωPBE-D3(BJ)": -430.7, "ωB97M-V in C-PCM": -421.1}, "energy_without_thermal_terms_by_ωB97M-V_kJ_per_mol": -484.7, "centre": "Si2", "centre's_charge": 1.12, "centre's_neighbours": [{"atoms": "Si2–H5", "group": "H(O), which leaves", "length_ang": 2.305, "bond_order": 0, "charge": 0.39}, {"atoms": "Si2–F1", "group": "F", "length_ang": 1.642, "bond_order": 0.6, "charge": -0.59, "hydrogen_bonds_accepted": 0}, {"atoms": "Si2–Si3", "group": "SiH₃", "length_ang": 2.359, "bond_order": 0.93, "charge": 0.31}, {"atoms": "Si2–Si4", "group": "SiH₃", "length_ang": 2.353, "bond_order": 0.94, "charge": 0.35}, {"atoms": "Si2–O6", "group": "OH", "length_ang": 1.646, "bond_order": 0.79, "charge": -0.9, "hydrogen_bonds_accepted": 1}], "imaginary_modes_counted_as_real_per_cm": ["2i"]}], "barrier": {"at_25_C_kJ_per_mol": {"ωB97M-V": 99.1, "PBE0-D3(BJ)": 79.2, "r²SCAN-D4": 45.9, "LC-ωPBE-D3(BJ)": 113.3, "ωB97M-V in C-PCM": 107.9}, "range_over_the_methods_kJ_per_mol": 67.4, "that_range_as_percent_of_ωB97M-V's_barrier": 68, "by_ωB97M-V_it_runs": "from the separate reactants to saddle 2", "its_parts_by_ωB97M-V_kJ_per_mol": {"energy_in_a_vacuum": 38.7, "the_continuum": 4.7, "zero_point_energy": -0.7, "thermal_enthalpy": -1.7, "minus_T_times_entropy": 58.1}, "the_same_rise_by_the_structures'_B3LYP-D4_kJ_per_mol": 79.4}, "rates": [{"celsius": 25, "barrier_by_ωB97M-V_kJ_per_mol": 99.1, "log10_of_the_rate_per_second_with_1_mol_per_L_of_etchant_with_its_parts_together": {"ωB97M-V": -4.6, "PBE0-D3(BJ)": -1.1, "r²SCAN-D4": 4.8, "LC-ωPBE-D3(BJ)": -7.0, "ωB97M-V in C-PCM": -6.1}}, {"celsius": 80, "barrier_by_ωB97M-V_kJ_per_mol": 110.3, "log10_of_the_rate_per_second_with_1_mol_per_L_of_etchant_with_its_parts_together": {"ωB97M-V": -3.4, "PBE0-D3(BJ)": -0.5, "r²SCAN-D4": 4.4, "LC-ωPBE-D3(BJ)": -5.5, "ωB97M-V in C-PCM": -4.7}}], "other_minima": [{"point": "intermediate 2", "what": "an adduct", "molecules": "Si₃H₇F₂⁻ + C₂H₄O₃ + H₃O⁺ + 2 H₂O", "free_energy_at_25_C_kJ_per_mol": {"ωB97M-V": 33.3, "PBE0-D3(BJ)": 39.1, "r²SCAN-D4": 34.4, "LC-ωPBE-D3(BJ)": 33.2, "ωB97M-V in C-PCM": 47.4}, "energy_without_thermal_terms_by_ωB97M-V_kJ_per_mol": -27.3, "centre": "Si2", "centre's_charge": 0.74, "centre's_neighbours": [{"atoms": "Si2–H5", "group": "H, which leaves", "length_ang": 1.481, "bond_order": 0.91, "charge": -0.16}, {"atoms": "Si2–F1", "group": "F", "length_ang": 1.765, "bond_order": 0.43, "charge": -0.63, "hydrogen_bonds_accepted": 1, "angle_from_the_leaving_atom": 93}, {"atoms": "Si2–Si3", "group": "SiH₃", "length_ang": 2.347, "bond_order": 0.96, "charge": 0.37, "angle_from_the_leaving_atom": 118}, {"atoms": "Si2–Si4", "group": "SiH₃", "length_ang": 2.346, "bond_order": 0.97, "charge": 0.36, "angle_from_the_leaving_atom": 120}, {"atoms": "Si2–F11", "group": "F", "length_ang": 1.966, "bond_order": 0.29, "charge": -0.62, "hydrogen_bonds_accepted": 1, "angle_from_the_leaving_atom": 86}]}], "net_reaction": {"about": "That bond's reaction with the neutral reagent, between separate molecules in the continuum with no explicit water, each at 1 mol/L but for water, which is pure. The path's own products may differ from these, as by taking up water. Against eight measured equilibria, ωB97M-V's net reactions are 28 kJ/mol (109%) too favourable for the four in which HF replaces a borate's OH, and 6 (47%) off on average for the rest.", "smiles": "CC(=O)OO + F[SiH]([SiH3])[SiH3] >> CC(=O)O + O[Si](F)([SiH3])[SiH3]", "free_energy_at_25_C_kJ_per_mol": {"ωB97M-V": -436.0, "PBE0-D3(BJ)": -426.4, "r²SCAN-D4": -422.7, "LC-ωPBE-D3(BJ)": -437.2, "CCSD(T)": -444.0, "ωB97M-V in C-PCM": -431.6}, "energy_without_thermal_terms_by_ωB97M-V_kJ_per_mol": -445.2}, "other_saddles_or_held_points": {"about": "These are the structures' own B3LYP-D4 energies, with no thermal terms, above the reactants' complex. None is on the paths above.", "list": [{"between": ["the reactants' complex", "intermediate 2"], "is_a_saddle": true, "energy_kJ_per_mol": 15.1, "changing_bonds_ang": ["Si–F 2.23", "F–H 1.23", "O–H 1.13"]}, {"between": ["the reactants' complex", "the products' complex"], "is_a_saddle": true, "energy_kJ_per_mol": 73.5, "changing_bonds_ang": ["Si–H 1.58", "H–O 1.65", "O–O 1.73", "O–H 1.45", "F–H 1.01"]}]}, "starts_in_the_search": 8024, "series": ["Si–H, with F or SiH₃ on the centre, in which what changes is the number of SiH₃ groups on the centre", "MF–H with two M′H₃ groups, in which what changes is the elements M and M′", "Si(SiH₃)₂F–H with each etchant"], "structures_ang": {"the separate cluster": ["F -0.343 1.756 -1.430", "Si 0.253 0.349 -0.811", "Si -1.535 -1.158 -0.560", "Si 1.355 0.847 1.206", "H 1.220 -0.153 -1.822", "H -0.989 -2.445 -0.057", "H -2.519 -0.628 0.420", "H -2.216 -1.387 -1.861", "H 1.949 -0.410 1.734", "H 0.391 1.387 2.200", "H 2.435 1.843 0.982"], "the reactants' complex": ["F -2.599 -2.875 1.618", "Si -1.699 -1.587 1.071", "Si -2.863 0.324 1.804", "Si 0.445 -1.910 1.984", "H -1.743 -1.762 -0.402", "O -0.222 0.291 -0.088", "O 0.135 1.451 0.664", "C 1.462 1.708 0.630", "C 1.796 2.844 1.544", "O 2.252 1.073 -0.038", "F 0.674 0.870 -3.867", "O -1.349 1.326 -2.152", "O 1.966 -0.420 -2.343", "O 0.717 -2.793 -2.046", "H -3.144 1.245 0.674", "H -2.079 1.055 2.832", "H -4.157 -0.087 2.414", "H 0.993 -0.637 2.514", "H 1.381 -2.446 0.961", "H 0.371 -2.887 3.104", "H -0.236 -2.658 -1.926", "H 0.904 3.413 1.833", "H 2.531 3.494 1.049", "H 2.261 2.419 2.448", "H 1.258 0.292 -3.194", "H -0.693 0.695 -0.905", "H -0.700 1.188 -2.881", "H 1.504 -1.289 -2.195", "H 1.971 0.046 -1.474", "H -2.144 0.836 -2.412", "H 1.006 -3.219 -1.223"], "saddle 1": ["F -2.469 -3.386 1.109", "Si -1.532 -2.034 0.648", "Si -2.921 -0.353 1.535", "Si 0.482 -2.610 1.707", "H -1.591 -2.263 -0.818", "O -0.314 -0.432 -0.170", "O -0.050 0.636 0.747", "C 1.226 1.049 0.729", "C 1.438 2.182 1.684", "O 2.083 0.567 0.009", "F 0.825 -0.495 -3.777", "O -0.895 0.762 -2.199", "O 2.115 -1.318 -1.936", "O -0.024 3.189 -1.701", "H -3.085 0.790 0.598", "H -2.384 0.181 2.816", "H -4.275 -0.904 1.824", "H 0.302 -3.704 2.702", "H 1.087 -1.453 2.417", "H 1.469 -3.081 0.695", "H -0.514 3.581 -0.960", "H 0.570 2.338 2.336", "H 1.620 3.093 1.091", "H 2.337 1.976 2.282", "H 1.995 -0.680 -1.185", "H -0.567 1.704 -2.037", "H -0.311 0.369 -2.898", "H 1.390 -0.876 -2.987", "H 1.756 -2.163 -1.620", "H -0.660 0.181 -1.246", "H 0.897 3.154 -1.395"], "intermediate 1": ["F -1.605 -2.790 1.756", "Si -0.777 -1.458 0.993", "Si -2.413 0.115 1.627", "Si 1.128 -1.781 2.336", "H -0.839 -2.062 -0.366", "O 0.186 -0.072 -0.084", "O 0.523 1.066 0.722", "C 1.746 1.549 0.463", "C 2.073 2.701 1.361", "O 2.486 1.093 -0.392", "F 0.726 -0.231 -3.862", "O -0.941 0.776 -2.144", "O 2.300 -0.896 -2.206", "O -3.255 -0.357 -2.178", "H -2.479 1.306 0.738", "H -2.165 0.610 3.012", "H -3.766 -0.511 1.637", "H 1.632 -3.174 2.168", "H 0.776 -1.629 3.777", "H 2.265 -0.864 2.056", "H -3.218 -1.202 -1.700", "H 1.214 3.003 1.973", "H 2.417 3.543 0.743", "H 2.904 2.395 2.016", "H 1.435 -0.544 -3.138", "H -0.470 0.447 -1.257", "H -0.387 0.422 -2.896", "H 2.012 -1.733 -1.806", "H 2.269 -0.222 -1.475", "H -1.861 0.330 -2.177", "H -3.914 0.171 -1.698"], "saddle 2": ["F -0.463 0.261 1.469", "Si -1.624 -0.068 0.221", "Si -3.126 1.663 0.740", "Si -2.237 -2.221 0.949", "H -2.227 -0.307 -1.231", "O -0.490 0.145 -1.075", "O 1.066 0.527 -0.667", "C 1.422 1.742 -1.020", "C 0.474 2.616 -1.781", "O 2.558 2.103 -0.688", "F 1.771 -2.877 -0.003", "O 0.587 -2.201 -1.959", "O 1.791 -1.052 1.818", "O 3.653 0.495 1.221", "H -3.145 2.030 2.184", "H -4.505 1.253 0.354", "H -2.792 2.894 -0.031", "H -2.029 -2.458 2.406", "H -1.475 -3.268 0.213", "H -3.681 -2.436 0.654", "H 3.307 1.107 0.518", "H -0.407 2.831 -1.159", "H 0.119 2.098 -2.683", "H 0.978 3.552 -2.048", "H 1.784 -1.775 1.121", "H 0.120 -1.354 -1.742", "H 1.236 -2.589 -0.867", "H 0.942 -0.545 1.710", "H 2.588 -0.385 1.584", "H -0.111 -2.842 -2.171", "H 3.916 1.061 1.964"], "the products' complex": ["F -3.061 -1.542 2.194", "Si -2.410 -0.925 0.820", "Si -1.233 1.020 1.449", "Si -4.165 -0.638 -0.721", "H -0.531 -2.254 0.681", "O -1.393 -2.058 0.194", "O 2.026 -0.341 -0.046", "C 2.545 0.640 0.498", "C 3.141 0.587 1.872", "O 2.596 1.821 -0.069", "F -0.755 0.924 -2.935", "O 0.150 -1.032 -1.903", "O 0.910 -2.392 1.408", "O 1.641 2.142 -2.463", "H -0.670 1.660 0.234", "H -0.124 0.680 2.378", "H -2.150 1.980 2.119", "H -5.147 0.342 -0.189", "H -4.851 -1.935 -0.962", "H -3.617 -0.127 -2.003", "H 0.738 1.806 -2.656", "H 2.425 1.050 2.571", "H 4.072 1.168 1.912", "H 3.314 -0.452 2.177", "H 1.346 -3.239 1.226", "H 0.874 -0.708 -1.312", "H -0.407 0.054 -2.480", "H 1.444 -1.714 0.931", "H 1.607 3.095 -2.642", "H -0.485 -1.468 -1.291", "H 2.169 1.856 -0.994"], "intermediate 2": ["F 0.115 -1.579 0.808", "Si 1.103 -0.129 0.990", "Si 2.138 -0.773 2.996", "Si 2.275 -0.381 -1.027", "H -0.081 0.758 1.059", "O -3.562 -0.914 -0.408", "O -2.565 0.046 -0.774", "C -1.667 -0.399 -1.683", "C -1.747 -1.807 -2.163", "O -0.842 0.426 -2.041", "F 2.168 1.511 1.198", "O 1.409 3.509 0.000", "O -2.386 -1.807 1.753", "O -0.754 2.995 -1.118", "H 3.619 -0.783 2.838", "H 1.823 0.186 4.093", "H 1.732 -2.129 3.460", "H 2.238 0.862 -1.844", "H 3.711 -0.652 -0.727", "H 1.786 -1.505 -1.871", "H -3.172 -1.289 0.451", "H -1.681 -2.499 -1.311", "H -2.718 -1.979 -2.652", "H -0.927 -1.987 -2.867", "H 2.062 3.732 -0.688", "H 0.487 3.274 -0.482", "H 1.752 2.667 0.506", "H -1.443 -1.784 1.468", "H -2.575 -2.740 1.940", "H -1.484 3.119 -0.491", "H -0.814 2.051 -1.412"]}, "run_times": ["search by a learned potential (OrbMol-v2) plus a model of solvation (31 atoms): 787 s on 32 vCPUs (Intel Xeon).", "convergence of saddles, with the descents to their ends, by B3LYP-D4 in C-PCM water, in PySCF, 9 runs (31 atoms): 97 to 3,405 s each on 16 vCPUs (AMD EPYC).", "relaxation of the lowest candidates by B3LYP-D4 in C-PCM water, in PySCF, 6 runs (31 atoms): 72 to 1,128 s each on 16 vCPUs (AMD EPYC, Intel Xeon).", "vibrations by B3LYP-D4 in C-PCM water, in PySCF, 7 runs (31 atoms): 661 to 1,174 s each on 32 vCPUs (AMD EPYC).", "def2-TZVPD single points in PySCF, in four functionals in SMD water, and in ωB97M-V also in C-PCM and a vacuum, 8 runs (31 atoms): 688 to 1,310 s each on 8 vCPUs (AMD EPYC, Intel Xeon).", "search by a learned potential (OrbMol-v2) plus a model of solvation, 4 runs (11 to 20 atoms): 21 to 1,059 s each on 16 vCPUs (AMD EPYC, Intel Xeon).", "relaxation of the lowest candidates by B3LYP-D4 in C-PCM water, in PySCF, 6 runs (8 to 20 atoms): 19 to 468 s each on 4 vCPUs (AMD EPYC).", "vibrations by B3LYP-D4 in C-PCM water, in PySCF, 4 runs (8 to 12 atoms): 50 to 212 s each on 4 vCPUs (AMD EPYC).", "vibrations by B3LYP-D4 in C-PCM water, in PySCF, 2 runs (20 atoms): 291 to 301 s each on 16 vCPUs (AMD EPYC).", "def2-TZVPD single points in PySCF, in four functionals in SMD water, and in ωB97M-V also in C-PCM and a vacuum, 6 runs (8 to 20 atoms): 44 to 441 s each on 4 vCPUs (AMD EPYC).", "search by a learned potential (OrbMol-v2) plus a model of solvation, 2 runs (8 to 9 atoms): 22 to 279 s each on 4 vCPUs (AMD EPYC)."]}